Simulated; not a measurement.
{"formula": "SrZnAl", "space_group": "C2/m", "property": "Bader charges", "method": {"name": "r²SCAN, with Bader's analysis of the density", "program": "our DFT code", "known_error": "In our tests on over 100 crystals, our DFT code's and VASP's mean charges of an element differed by 0.01 e in the median, and by about 0.3 e at most, in perchlorates, where our DFT code's match a calculation with all the electrons."}, "notes": ["A Bader charge is not an oxidation state: in a salt it's usually smaller, and in an alloy it also counts how the atoms share the space.", "Our own script averages the atoms' charges, and gives any maximum of the density on a bond between two like atoms of a non-metal or metalloid to those atoms.", "Electrons between the atoms, as in an electride, count as an atom's unless the density has a maximum there."], "structure": {"cell": {"a": 10.968, "b": 4.654, "c": 7.791, "beta": 132.57}, "sites": [["Sr", "4i", 0.0512, 0, 0.31], ["Zn", "4i", 0.3266, 0, 0.259], ["Al", "4i", 0.339, 0, 0.9053]], "relaxed_in": "r²SCAN", "starting_structure": "a calculated one, made by putting other elements into a structure from the Materials Project or the Crystallography Open Database and relaxing it with the learned potential PET-OMat"}, "values": {"mean_charges_e": {"Sr": 1.3, "Zn": -0.97, "Al": -0.33}, "mean_basin_volumes_Å3": {"Sr": 20.4, "Zn": 27.3, "Al": 25.5}}, "ground_state": {"method": "r²SCAN", "program": "our DFT code", "energy_above_hull_meV_per_atom": 15, "magnetic_order": "none"}, "run_times": {"this_property": ["Our DFT code, r²SCAN single point with Bader charges (6 atoms, 648 k-points): 22 s on 4 vCPUs (AMD EPYC)."]}}